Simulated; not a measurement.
{"formula": "Ce2CrIrP2O2", "space_group": "P-4m2", "property": "band gap", "method": {"name": "HSE06, without phonons or spin–orbit coupling", "program": "dft", "known_error": "In our tests HSE06 left no gap in two magnets that are measured to have one of about 1 eV or more."}, "notes": ["The calculation keeps the crystal's symmetry, so it could miss a gap that needs orbitals or charges to order, or atoms to pair.", "Spin–orbit coupling, which is left out, can open a gap in a partly filled 4d or 5d shell.", "The remaining notes are on the crystal's structure and ground state.", "r²SCAN leaves the 4f electron of trivalent Ce at the Fermi level, which can make an insulator a metal. A partly filled 4f shell has several states in r²SCAN, and a calculation can end in one that is up to 0.1 eV per atom above the lowest.", "r²SCAN can give a metal moments that are too large, or that the real one lacks, and can choose the wrong order."], "caution": "Some of these results are doubtful; see the notes after them.", "structure": {"cell": {"a": 3.933, "c": 8.377}, "sites": [["Ce", "2g", 0, 0.5, 0.3511], ["Cr", "1a", 0, 0, 0], ["Ir", "1b", 0.5, 0.5, 0], ["P", "2g", 0, 0.5, 0.8431], ["O", "1c", 0.5, 0.5, 0.5], ["O", "1d", 0, 0, 0.5]], "relaxed_in": "r²SCAN", "starting_structure": "a calculated one from the Open Quantum Materials Database"}, "values": {"band_gap_eV": 0.0}, "ground_state": {"method": "r²SCAN", "program": "dft", "energy_above_hull_meV_per_atom": 0, "band_gap_eV": 0.0, "band_gap_with_spin_orbit_eV": 0.0, "magnetic_order": "ferromagnetic"}, "notes_on_the_results": {"notes": ["Neither spin has a gap at the Fermi level in HSE06.", "HSE06's state is the lower of two that were found with the d or f orbitals filled differently, by 6 meV per atom."]}, "run_times": {"this_property": ["HSE06 single point with band energies, 2 runs (8 atoms, 128 k-points, bands at 5 k-points, spin-polarised): 2.1 to 5.4 min each on 16 vCPUs.", "PBEsol+U single point, 2 runs (8 atoms, 18 k-points, spin-polarised): 13 to 18 s each on 4 vCPUs (Intel Xeon).", "PBEsol+U search for the lowest filling of the orbitals (8 atoms, 18 k-points, spin-polarised, light settings): 31 s on 4 vCPUs (Intel Xeon).", "Together these used 2.1 vCPU-hours."]}}